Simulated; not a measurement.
{"formula": "MoPd14Cu", "space_group": "P4/mmm", "property": "relaxed structure and formation energy", "method": {"name": "r²SCAN", "program": "dft", "known_error": "On alloys and other crystals with few anions or none in our tests, it missed measured formation enthalpies by 0.05 eV per atom and volumes by 1.5% on average. Its competing phases and elements may have used any of our builds. Put on one zero, their energies agreed within 0.13 meV per atom in nine of ten, but about one magnetic run in fifty ended in another state."}, "notes": ["A learned potential took the relaxation's first steps, and DFT finished it. No distortion of lower symmetry was looked for, except any that an order of spins or orbitals brings, so the crystal may be unstable against one.", "The hull is built from a list of measured and predicted phases of these elements, in the same method. Most of those were relaxed by a learned potential and then loosely by DFT, which in a few left the potential's cell as it was.", "In our tests the cohesive energies of 22 transition metals missed by 0.4 eV per atom on average, and a compound carries its elements' errors in proportion.", "The states at the Fermi level are averaged over about 0.1 eV.", "A label such as Pd1 counts that element's sites, in the structure's order.", "The formation energy is relative to bcc Mo, fcc Pd (ferromagnetic in r²SCAN, unlike the real metal; the moments lower that metal by about 10 meV per Pd atom) and fcc Cu.", "Our list of phases has no other structure of this formula, so none was compared."], "values": {"formation_energy_eV_per_atom": -0.049, "energy_above_hull_meV_per_atom": 17, "cohesive_energy_eV_per_atom": 4.23, "band_gap_eV": 0.0, "states_at_fermi_level_per_eV_per_atom": 0.96, "unenhanced_sommerfeld_coefficient_mJ_per_K2_per_mol_of_atoms": 2.26, "density_g_per_cm3": 11.63, "volume_Å3_per_atom": 14.72, "magnetic_order": "none", "dimensions_of_bonding": 3, "is_polar": false, "nearest_neighbours_Å": {"Mo–Pd": 2.69, "Pd–Cu": 2.7, "Pd–Pd": 2.7}, "neighbours": {"Mo": "12 Pd (8 at 2.69 and 4 at 2.77 Å) [cuboctahedron]", "Pd1, Pd2 and Pd3": "12 Pd at 2.77 to 2.80 Å [cuboctahedron]", "Pd4": "8 Pd at 2.70 Å, 2 Mo at 2.77 Å and 2 Cu at 2.77 Å [cuboctahedron]", "Pd5": "1 Mo at 2.69 Å, 10 Pd at 2.70 to 2.80 Å and 1 Cu at 2.70 Å [cuboctahedron]", "Cu": "12 Pd (8 at 2.70 and 4 at 2.77 Å) [cuboctahedron]"}, "shortest_distances_of_other_pairs_Å": {"Mo–Cu": 3.91}, "lowest_mixture_of_other_formulas": [{"formula": "MoPd8", "space_group": "I4/mmm", "share_of_atoms": 0.562, "formation_energy_eV_per_atom": -0.092, "structure_is_from": "Alexandria"}, {"formula": "Pd", "share_of_atoms": 0.312}, {"formula": "PdCu", "space_group": "Pm-3m", "share_of_atoms": 0.125, "formation_energy_eV_per_atom": -0.124, "structure_is_from": "the Materials Project"}], "energy_above_that_mixture_meV_per_atom": 17}, "structure": {"cell": {"a": 5.531, "c": 7.7}, "sites": [["Mo", "1a", 0, 0, 0], ["Pd", "1b", 0, 0, 0.5], ["Pd", "1d", 0.5, 0.5, 0.5], ["Pd", "2e", 0, 0.5, 0.5], ["Pd", "2f", 0, 0.5, 0], ["Pd", "8r", 0.2487, 0.2487, 0.2413], ["Cu", "1c", 0.5, 0.5, 0]], "relaxed_in": "r²SCAN", "before_relaxation": {"source": "a calculated one from the Alexandria database", "space_group": "P4/mmm", "cell": {"a": 5.602, "c": 7.768}, "sites": [["Mo", "1a", 0, 0, 0], ["Pd", "1b", 0, 0, 0.5], ["Pd", "1d", 0.5, 0.5, 0.5], ["Pd", "2e", 0, 0.5, 0.5], ["Pd", "2f", 0, 0.5, 0], ["Pd", "8r", 0.2485, 0.2485, 0.2418], ["Cu", "1c", 0.5, 0.5, 0]]}}, "notes_on_the_results": {"notes": ["No lower state came from starting with parallel or opposed spins."]}, "run_times": {"relaxation_and_ground_state": ["The learned potential PET-MAD, first guess at the structure, which DFT may not use (16 atoms): 23 s on 4 vCPUs (Intel Xeon).", "r²SCAN single point, 16 runs (16 atoms): from 13 s (200 k-points, light settings) to 88 s (150 k-points, spin-polarised, light settings) on 4 vCPUs (Intel Xeon), summing to 12 min.", "r²SCAN single point, 4 runs: from 21 s (16 atoms, 864 k-points) to 38 s (32 atoms, 96 k-points, spin-polarised, light settings) on 16 vCPUs (Intel Xeon), summing to 1.9 min.", "r²SCAN relaxation (16 atoms, 150 k-points, 6 steps): 16 s on 16 vCPUs (Intel Xeon).", "r²SCAN single point with band energies (16 atoms, 245 k-points, bands at 100 k-points): 18 s on 16 vCPUs (Intel Xeon).", "Together these used 89 vCPU-minutes."]}}